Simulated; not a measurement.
{"formula": "CdSe", "space_group": "P6_3mc", "property": "an insulator's quasiparticle gap, as photoemission measures it", "method": {"name": "G₀W₀, starting from the crystal as relaxed in r²SCAN+rVV10", "program": "dft", "settings": {"start": "HSE06"}, "as_run": ["G₀W₀ from HSE06, by the DFT code, on the structure that r²SCAN+rVV10 relaxed in the DFT code, with the screening's full dependence on frequency and without spin–orbit coupling or phonons."], "by_quantity": ["band gap, least direct gap: G₀W₀ from HSE06"], "in_general": "One step of many-body perturbation theory corrects a starting functional's band edges for screened exchange and correlation. Excitons, phonons and spin–orbit coupling, which usually lower absorption edges, are left out. Started from r²SCAN it averaged 0.1 eV above 24 simple solids' measured gaps, and started from HSE06 0.3, scattering by 0.2. From r²SCAN, shallow filled d levels left gaps too narrow, by 1.4 eV in CuCl and 0.5 in ZnO, probably partly because our basis is incomplete. The DFT code calculates the quasiparticle levels. Our own scripts extrapolate them in plane waves and k-points, interpolate the corrections onto the crystal's denser bands, and for heavy atoms may estimate spin–orbit coupling from its effect in r²SCAN."}, "notes": ["G₀W₀ from HSE06, by the DFT code, on the structure that r²SCAN+rVV10 relaxed in the DFT code, with the screening's full dependence on frequency and without spin–orbit coupling or phonons."], "structure": {"cell": {"a": 4.317, "c": 7.041}, "sites": [["Cd", "2b", "1/3", "2/3", 0], ["Se", "2b", "1/3", "2/3", 0.3759]], "relaxed_in": "r²SCAN+rVV10", "starting_structure": "a measured one from the Crystallography Open Database"}, "values": {"band_gap_by_G₀W₀_from_HSE06_in_eV": 2.05, "least_direct_gap_by_G₀W₀_from_HSE06_in_eV": 2.05, "excess_of_the_least_direct_gap_over_the_band_gap_by_G₀W₀_from_HSE06_in_eV": 0}, "notes_on_the_results": {"notes": ["Band gap by G₀W₀: 2.05 eV, direct, at Γ.", "In HSE06, G₀W₀'s two edge states lie 1.58 eV apart. With bare exact exchange in place of HSE06's exchange and correlation they would lie 6.9 eV apart, so screening takes back 4.8 eV. The quasiparticles' weights Z are 0.79 at the top and 0.82 at the bottom.", "Convergence: 144 k-points, with the screening and the empty bands cut off at 100 eV, give an unconverged 1.90 eV. Extrapolating the mesh, from 75 and 144 points, changes that by +0.02 eV. Extrapolating the basis, by runs with harder PAW files and cutoffs of up to 400 eV on a coarser mesh, from r²SCAN, and by a remainder that is fitted to higher cutoffs in small cells, changes it by +0.13 eV. The numerical error is about ±0.06 eV, mostly from the basis.", "Spin–orbit coupling narrows r²SCAN's gap by 0.11 eV."], "on_the_method": {"caveats": ["The numerical error is about ±0.06 eV, mostly from the basis."], "uncertainty_of_the_calculation": {"band gap": "0.06 eV"}}}, "run_times": {"this_calculation": ["G₀W₀@HSE06 quasiparticle energies with their ground state (4 atoms, 75 k-points, 294 bands, 100 eV screening cutoff): 4.0 min on 4 vCPUs (Intel Xeon).", "G₀W₀@HSE06 quasiparticle energies with their ground state (4 atoms, 144 k-points, 294 bands, 100 eV screening cutoff): 4.2 min on 16 vCPUs (Intel Xeon).", "G₀W₀@r²SCAN quasiparticle energies with their ground state, 3 runs (4 atoms, 2×2×2 k-mesh): from 8 s (294 bands, 100 eV screening cutoff) to 2.9 min (1,118 bands, 260 eV screening cutoff) on 4 vCPUs (Intel Xeon), summing to 3.7 min.", "G₀W₀@r²SCAN quasiparticle energies with their ground state (4 atoms, 2×2×2 k-mesh, 2,101 bands, 400 eV screening cutoff): 8.2 min on 16 vCPUs (Intel Xeon).", "r²SCAN+rVV10 single point with band energies (4 atoms, 108 k-points, bands at 22 k-points): 8 s on 4 vCPUs (Intel Xeon).", "r²SCAN single point, 2 runs (4 atoms): 3 s (108 k-points) and 7 s (486 k-points) on 4 vCPUs (Intel Xeon).", "r²SCAN single point with band energies, 2 runs (4 atoms, 108 k-points): 3 s (bands at 3 k-points) and 8 s (bands at 64 k-points) on 4 vCPUs (Intel Xeon).", "r²SCAN+SOC single point with band energies (4 atoms, 108 k-points, with a search for the band edges over many further k-points): 31 s on 16 vCPUs (Intel Xeon).", "Together these used 4.0 vCPU-hours."]}}